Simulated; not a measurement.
{"formula": "NaNbOCl4", "space_group": "C2", "property": "Bader charges", "method": {"name": "r²SCAN+rVV10, with Bader's analysis of the density", "program": "our DFT code", "known_error": "In our tests on over 100 crystals, our DFT code's and VASP's mean charges of an element differed by 0.01 e in the median, and by about 0.3 e at most, in perchlorates, where our DFT code's match a calculation with all the electrons."}, "notes": ["A Bader charge is not an oxidation state: in a salt it's usually smaller, and in an alloy it also counts how the atoms share the space.", "Our own script averages the atoms' charges, and gives any maximum of the density on a bond between two like atoms of a non-metal or metalloid to those atoms.", "The remaining notes are on the crystal's structure and ground state.", "The gap of a halide in r²SCAN+rVV10 is typically 25 to 35% too narrow, by our tests."], "values": {"mean_charges_e": {"Na": 0.91, "Nb": 2.61, "O": -1.07, "Cl": -0.61}, "mean_basin_volumes_Å3": {"Na": 10.4, "Nb": 10.2, "O": 14.8, "Cl": 30.7}}, "structure": {"cell": {"a": 12.46, "b": 3.919, "c": 6.828, "beta": 108.29}, "sites": [["Na", "2a", 0, 0, 0], ["Nb", "2b", 0, 0.547, 0.5], ["O", "2b", 0, 0.9985, 0.5], ["Cl", "4c", 0.1295, 0.4908, 0.3038], ["Cl", "4c", 0.1494, 0.4821, 0.815]], "relaxed_in": "r²SCAN+rVV10", "starting_structure": "a calculated one, made by putting other elements into a structure from the Materials Project or the Crystallography Open Database and relaxing it with the learned potential PET-OMat"}, "ground_state": {"method": "r²SCAN+rVV10", "program": "our DFT code", "energy_above_hull_meV_per_atom": 18, "magnetic_order": "none"}, "run_times": {"this_property": ["Our DFT code, r²SCAN+rVV10 single point with Bader charges (7 atoms, 240 k-points): 34 s on 4 vCPUs (Intel Xeon)."]}}